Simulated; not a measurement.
{"formula": "Sr3Gd4O9", "space_group": "R3", "property": "band gap and magnetic moments under pressure", "method": {"name": "r²SCAN, from cells of slightly less and more volume with the shape and atoms relaxed, at 0 K", "program": "dft", "known_error": "In our tests of r²SCAN on nine mostly stiff crystals without moments, the gap's dE/d ln V was on average 1.0 eV from the measured one and its dE/dP 7 meV per GPa, though a soft crystal's error per GPa can be many times that, and those tests say nothing of a magnet's slopes."}, "notes": ["The remaining notes are on the crystal's structure and ground state.", "The gap in r²SCAN is typically 20 to 30% too narrow, by our tests.", "r²SCAN can choose the wrong magnetic order, or give one to a crystal that really has none."], "caution": "The crystal's structure or ground state is in some doubt; see the notes after the results.", "values": {"gap_slope_with_pressure_meV_per_GPa": 13.6, "gap_slope_with_log_volume_eV": -1.54, "least_direct_gap_slope_with_log_volume_eV": -1.85, "log_moment_slope_with_log_volume": 0.02, "hydrostatic_bulk_modulus_GPa": 113}, "structure": {"cell": {"a": 6.008, "c": 25.688}, "sites": [["Sr", "3a", 0, 0, 0], ["Sr", "3a", 0, 0, 0.1771], ["Sr", "3a", 0, 0, 0.5693], ["Gd", "3a", 0, 0, 0.3076], ["Gd", "3a", 0, 0, 0.4333], ["Gd", "3a", 0, 0, 0.7433], ["Gd", "3a", 0, 0, 0.8717], ["O", "9b", 0.0201, 0.6239, 0.0361], ["O", "9b", 0.0665, 0.3369, 0.9226], ["O", "9b", 0.0713, 0.732, 0.4825]], "relaxed_in": "r²SCAN", "starting_structure": "a guess, made by putting other elements into a known structure and scaling its cell"}, "ground_state": {"method": "r²SCAN", "program": "dft", "energy_above_hull_meV_per_atom": 75, "band_gap_eV": 3.57, "magnetic_order": "ferrimagnetic", "kind_of_order_is_decided_in_this_method": false}, "notes_on_the_results": {"notes": ["With 2% less and more volume (steps of 0.02 in ln V), and the shape and atoms relaxed, in the same magnetic order, the pressure changes by +2.37 and −2.17 GPa, which is a bulk modulus of 113 GPa. Each 1% of volume changes a by 0.33% and c by 0.34%.", "The r²SCAN gap changes by +29 meV when squeezed and by −33 meV when stretched, so dE/d ln V is −1.54 eV and dE/dP is 13.6 meV per GPa.", "The least direct gap changes by +35 meV when squeezed and by −39 meV when stretched, so its dE/d ln V is −1.85 eV and its dE/dP is 16.3 meV per GPa.", "The integral of the spin density's size, which is 1.77 μB per atom, changes by −0.04% when squeezed and by +0.04% when stretched, so d ln m/d ln V is 0.02.", "The remaining notes are on the crystal's structure and ground state.", "The magnetic order is undecided, since the lowest states are too close to rank with confidence. Its opposed Gd moments are equal, as in an antiferromagnet, and it counts as ferrimagnetic only because no symmetry relates their sites."]}, "run_times": {"this_property": ["r²SCAN relaxation in a fixed cell, 5 runs (16 atoms, 196 k-points, spin-polarised): from 25 s (1 step) to 69 s (5 steps) on 16 vCPUs (AMD EPYC), summing to 4.0 min.", "r²SCAN single point with band energies, 3 runs (16 atoms, 196 k-points, bands at 35 k-points, spin-polarised): 24 to 29 s each on 16 vCPUs (AMD EPYC), summing to 80 s.", "Together these used 85 vCPU-minutes."]}}